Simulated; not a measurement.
{"formula": "SrCoN3", "space_group": "C2/m", "property": "dielectric response", "method": {"name": "r²SCAN finite displacements for the vibrations and the Born charges, by forces and Berry phases, and HSE06 perturbation theory for the electronic permittivity, at 0 K, in its magnetic order and averaged over that order's domains", "program": "dft", "known_error": "In our tests of this method on magnetic insulators in which HSE06 gave a value, most of them with a U, the electronic permittivity was typically 5% from the measured one (12 crystals, whose mean errors reached 10%), and the static one typically 7% (15, many measured at room temperature, whose mean errors reached 21%)."}, "notes": ["Perturbation theory here doesn't take r²SCAN with spin, so the electronic permittivity is HSE06's, on the same structure.", "The indices and the reflectance, at normal incidence, hold well below the gap and above the vibrations, and the polarisability is by Clausius and Mossotti's relation. A single permittivity is a mean over directions, and the single index and the reflectance follow from the mean electronic permittivity. The principal indices are listed lowest first, and the birefringence is their spread.", "Tensors have x along a and y in the plane of a and b, and a Born tensor is that of the atom at its site's listed position, with a row for each direction of the field. An element's sites are numbered in the structure's order.", "The listed frequencies are harmonic, at Γ and transverse, with each degenerate set given once. Stability away from Γ wasn't calculated.", "The remaining notes are on the crystal's structure and ground state.", "r²SCAN can choose the wrong magnetic order, or give one to a crystal that really has none."], "caution": "Some of these results are doubtful; see the notes after them.", "values": {"static_permittivity": 10.2, "electronic_permittivity": 5.79, "ionic_permittivity": 4.45, "refractive_index": 2.41, "principal_refractive_indices": [1.809, 2.079, 3.128], "birefringence": 1.32, "reflectance_below_the_gap": 0.171, "electronic_polarisability_Å3_per_formula_unit": 12.2, "static_permittivity_tensor": [[8.17, 0, 1.13], [0, 6.46, 0], [1.13, 0, 16.1]], "electronic_permittivity_tensor": [[4.42, 0, 0.73], [0, 3.27, 0], [0.73, 0, 9.69]], "born_charges_e": [{"site": "Sr", "mean": 2.65, "tensor": [[2.71, 0, -0.11], [0, 2.45, 0], [0.14, 0, 2.78]]}, {"site": "Co", "mean": -0.76, "tensor": [[-0.43, 0, -0.15], [0, -0.34, 0], [0.09, 0, -1.51]]}, {"site": "N1", "mean": -3.05, "tensor": [[-0.9, 0, -1.29], [0, -0.67, 0], [-1.32, 0, -7.57]]}, {"site": "N2", "mean": -1.54, "tensor": [[-2.09, 0, 0.16], [0, -1.33, 0], [0.12, 0, -1.2]]}, {"site": "N3", "mean": 2.7, "tensor": [[0.71, 0, 1.4], [0, -0.11, 0], [0.97, 0, 7.5]]}], "infrared_active_frequencies_cm-1": [119, 131, 144, 145, 191, 376, 451, 493, 508, 628, 732, 1815], "permittivity_that_each_adds": [0.45, 0.0, 0.86, 1.52, 0.66, 0.2, 0.0, 0.11, 0.05, 0.02, 0.06, 0.51], "other_optical_frequencies_cm-1": [86, 101, 113, 145, 173, 178, 210, 283, 320, 392, 470, 545, 626, 737, 1935], "highest_polar_longitudinal_frequency_cm-1": 1953}, "structure": {"cell": {"a": 11.33, "b": 4.002, "c": 7.525, "beta": 103.29}, "sites": [["Sr", "4i", 0.1776, 0, 0.2886], ["Co", "4i", 0.4613, 0, 0.3533], ["N", "4i", 0.3534, 0, 0.971], ["N", "4i", 0.3786, 0, 0.5331], ["N", "4i", 0.3968, 0, 0.127]], "relaxed_in": "r²SCAN", "starting_structure": "a calculated one from the Alexandria database"}, "ground_state": {"method": "r²SCAN", "program": "dft", "energy_above_hull_meV_per_atom": 0, "magnetic_order": "antiferromagnetic"}, "notes_on_the_results": {"notes": ["Of the 4.45 that the ions add to the mean permittivity, 1.52 comes from the vibration at 145 cm⁻¹ (kinetic energy 53% Sr, 31% Co and 16% N), 0.86 from that at 144 cm⁻¹ (45% Sr, 41% N and 14% Co) and 0.66 from that at 191 cm⁻¹ (46% Co, 38% Sr and 15% N). The lowest vibration that adds 0.1 or more is at 119 cm⁻¹ (84% N and 15% Sr), and adds 0.45. The polar vibrations' mean frequency, weighted by what each adds and taken over inverse squares, is 163 cm⁻¹.", "The lowest optical vibration's kinetic energy is 77% Co and 22% N, and the highest one's 100% N.", "Where the gap without exact exchange is narrow or closed, as it is here, HSE06's electronic permittivity can be far off.", "Whether it has a gap depends on its magnetic state, since it is a metal in at least one other that was tried.", "The structure's symmetry forbids piezoelectricity.", "For comparison, the crystal was relaxed again and calculated wholly in PBEsol, with a U of 3.32 eV on Co. Its volume there is 0.4% smaller. Its gap on the k-mesh is then 0.88 eV. That gives a mean electronic permittivity of 7.18 and a static one of 11.4, with the lowest vibration at 85 cm⁻¹. That relaxation, and any run in PBEsol with phonons or Berry phases, count in this record's times, but not in its values.", "The remaining notes are on the crystal's structure and ground state.", "Without a U, the gap in r²SCAN of a compound with moments on an open d shell can be several times too narrow."]}, "run_times": {"this_property": ["r²SCAN finite-difference Γ-point phonons with their ground state (20 atoms, 140 k-points, spin-polarised): 36 min on 16 vCPUs (Intel Xeon).", "r²SCAN single point with Berry-phase polarisation, 31 runs (20 atoms, 150 k-points, spin-polarised): 33 s to 2.4 min each on 16 vCPUs, summing to 49 min.", "HSE06 single point (20 atoms, 32 k-points, spin-polarised): 38 s on 16 vCPUs (AMD EPYC).", "HSE06 DFPT permittivity and Born charges with their ground state (20 atoms, 32 k-points, further k-points of its own for the field's response, spin-polarised): 25 min on 32 vCPUs (Intel Xeon).", "PBEsol+U single point, 4 runs (20 atoms, spin-polarised): from 9 s (18 k-points, light settings) to 18 s (36 k-points) on 4 vCPUs (AMD EPYC), summing to 54 s.", "PBEsol+U single point, 2 runs (20 atoms, spin-polarised): 19 s (144 k-points) and 20 s (140 k-points) on 16 vCPUs (AMD EPYC).", "PBEsol+U search for the lowest filling of the orbitals, 2 runs (20 atoms, 12 k-points, spin-polarised, light settings): 10 to 22 s each on 4 vCPUs (AMD EPYC).", "PBEsol+U relaxation (20 atoms, 60 k-points, spin-polarised, 8 steps): 28 s on 16 vCPUs (AMD EPYC).", "PBEsol+U single point with band energies, 3 runs (20 atoms, 140 k-points, spin-polarised): from 17 s (bands at 15 k-points) to 46 s (bands at 227 k-points) on 16 vCPUs (AMD EPYC), summing to 97 s.", "PBEsol+U DFPT Γ-point phonons, permittivity and Born charges with their ground state (20 atoms, 80 k-points, further k-points of its own for the field's response, spin-polarised): 8.8 min on 16 vCPUs (Intel Xeon).", "Together these used 39 vCPU-hours."]}}